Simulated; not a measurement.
{"title": "On amorphous HfO₂ with 6.7 F per nm², one Hf atom takes 4 C₂H₅ in exchange for the surface's halide", "sort": "ligand exchange", "process": "A model of a step in thermal atomic layer etching. Materials and reagents are varied systematically, so this pair needn't be a known or workable etch.", "surface": "amorphous HfO₂ with 6.7 F per nm². The reacting atom is one of the top Hf atoms, chosen for its bonds to F. As prepared it has 5 F and 1 O as neighbours, of which 1 F is terminal. But the starting surface here is a rebuilt form that a search found, 0.21 eV below the prepared one in r²SCAN+rVV10, in which the Hf atom has 5 F and 1 O as neighbours. An O and an F beside that atom have traded sites.", "notation": "Each energy is that of its equation's right side less the left, so it's negative where energy is released. What isn't in square brackets is a gas.", "series": [{"series": "On fluorides and fluorinated surfaces, a metal atom takes 4 C₂H₅ in exchange for the surface's halide", "what_changes": "the surface", "here": "amorphous HfO₂ with 6.7 F per nm²"}, {"series": "On surfaces of HfO₂ that end in a halide, a metal atom takes 4 C₂H₅ in exchange for the surface's halide", "what_changes": "the face or the site", "here": "amorphous HfO₂ with 6.7 F per nm²"}, {"series": "On amorphous HfO₂ with 6.7 F per nm², one Hf atom takes 4 of an anionic ligand in exchange for the surface's halide", "what_changes": "the ligand", "here": "C₂H₅"}, {"series": "On amorphous HfO₂ with 6.7 F per nm², one Hf atom takes one C₂H₅ after another", "what_changes": "their number", "here": 4}, {"series": "On fluorides and fluorinated surfaces, a metal atom takes as many C₂H₅ as its valence", "what_changes": "the surface", "here": "amorphous HfO₂ with 6.7 F per nm²"}], "method": {"slab": "The slab was cut from a glass that the learned potential PET-MAD-S 1.6 quenched from the melt, and that r²SCAN+rVV10 relaxed to zero stress. Its lower part is held, and carries three split water molecules. That potential placed the water, and annealed the slab, and r²SCAN+rVV10 then chose among several forms. The top's F atoms took the places of the hydroxyls from four split water molecules. For this record DFT relaxed all but the 49 held atoms of the slab's 97 (Hf₂₈H₆O₅₅F₈), in a periodic cell of 11.05 by 10.82 Å at 92° (1.19 nm²) that is 32.5 Å high.", "dft": "Plane-wave PAW DFT in our DFT code, with a cutoff of 570 eV (around which the plane waves fade out), the Γ point alone, Gaussian smearing of 0.02 eV and a dipole correction. Each gas is one molecule in a box, at the same cutoff. Structures were converged on r²SCAN+rVV10's own forces, to 0.03 eV/Å unless a doubt says otherwise, by our optimiser, in which a learned potential only chooses the next point. Each energy is then a single point with a search for lower electronic states, magnetic ones included. The values in HSE06-D3(BJ), rev-vdW-DF2, RPBE and ωB97M-V are such single points on r²SCAN+rVV10's structures, and not those methods' own minima or saddles. RPBE has no dispersion term, so can put a state that dispersion binds, as it does a large adsorbed molecule, far too high.", "search": "Each changed surface was searched with the potential PET-MAD-S 1.6, learned from r²SCAN without spin, with D3(BJ) added, in 432 to 528 relaxations from random starts, short hot dynamics, ligands placed anew and hops of anions. Only forms in which every ligand is whole and bonded to the reacting atom, and no other metal atom has moved by over 1.6 Å, were counted. Those counts include a deeper search, from new starts and with more moves of anions, for the surface with 3 C₂H₅ on its Hf atom and 3 F fewer, the surface with 4 C₂H₅ on its Hf atom and 4 F fewer and the surface without its Hf atom and 4 F. The vacancy was also searched without the limit on moves, which gained 0.1 eV at most. More starts were then made from these states' forms and their relatives' (with other ligands, or more or fewer, on this slab or a like one), and most were first relaxed and ranked with a second learned potential. Such a start led DFT to the given form of [the starting surface], [the surface with 3 C₂H₅ on its Hf atom and 3 F fewer] and [the surface with 4 C₂H₅ on its Hf atom and 4 F fewer]. This record's counts and times leave out that ranking, and the starts that weren't kept. Molecules' shapes and spins were searched with the learned potential OrbMol-v2. DFT relaxed the lowest one or few of each, and its own lowest is given. A lower form may exist."}, "known_errors": ["This sort missed our check against the temperatures at which chlorosilanes and TiCl₄ begin to etch fluoride powders, which tests only an order. Over 17 cases, the energy of an atom's whole removal from one flat face in r²SCAN+rVV10 put 28 of 38 like pairs (74%) in the measured order, where the mark was 75% and chance gives 50%. Those cases rest on seven slabs, and no other ligand or sort of surface was tested.", "A search with twice the effort and another seed led DFT to a form of one of the changed surfaces over 0.1 eV lower in 11 of 46 repeated cases (by up to 1.33 eV). Those repeats were made without any deeper search. On halides, slabs with 1.5 to 2.1 times the atoms changed 12 cases' energies by 0.076 eV on average (2.1% of their mean size), and by at most 0.22. VASP, on the same structures and where it found the same total moments, changed 26 cases' energies by 0.035 eV on average (1.3% of their mean size), and by at most 0.18. A finer k-mesh changed 24 cases' energies by 0.007 eV on average (0.2% of their mean size), and by at most 0.08.", "With two or more ligands on the atom, one search alone can miss a far lower form. ", "Molecules and crystals passed our check of the changes between like cases, against measured or tabulated enthalpies, which include the vibrations that these energies lack. r²SCAN+rVV10's mean errors, with their shares of the enthalpies' mean size, were 0.17 eV (5%) for 19 sublimations of halides, 0.10 eV (9%) for 13 gaseous dimers and adducts, 0.31 eV (33%) for 9 gas reactions that each exchange two to four F for Cl (half of it from InF₃ alone) and 0.33 eV (35%) for 4 reactions that form gaseous acetylacetonates. In the first two groups its values mostly lie above the enthalpies. On r²SCAN+rVV10's structures the four shares were 4, 8, 50 and 52% in HSE06-D3(BJ); 11, 10, 39 and 46% in rev-vdW-DF2; 43, 42, 41 and 53% in RPBE; 4, 5, 35 and 24% in ωB97M-V.", "Energies are electronic ones, extrapolated to no smearing, with no zero-point, thermal or entropy terms and no spin–orbit coupling. They hold for this slab and coverage, and the slab's size wasn't varied for this case.", "These are differences between minima. No barrier was calculated, nor any decomposition of the ligands, and each gas is the one written molecule, though some would condense or form larger ones."], "doubts": ["This is one patch of 1.2 nm² of one glass, whose sites differ from each other and from other patches'."], "values": [{"quantity": "energy to take up the last ligand from its acid", "definition": "[the surface with 3 C₂H₅ on its Hf atom and 3 F fewer] + C₂H₆ → [the surface with 4 C₂H₅ on its Hf atom and 4 F fewer] + HF", "eV": {"r²SCAN+rVV10": 3.06, "HSE06-D3(BJ)": 2.84, "rev-vdW-DF2": 2.94, "RPBE": 3.36, "ωB97M-V": 2.96}, "agreement": "The 4 methods with dispersion agree on the sign, and span 0.22 eV, or 7% of r²SCAN+rVV10's value. RPBE, without dispersion, has the same sign as r²SCAN+rVV10."}, {"quantity": "energy for the atom to leave with its ligands", "definition": "[the surface with 4 C₂H₅ on its Hf atom and 4 F fewer] → [the surface without its Hf atom and 4 F] + Hf(C₂H₅)₄", "eV": {"r²SCAN+rVV10": 3.6, "HSE06-D3(BJ)": 3.61, "rev-vdW-DF2": 2.77, "RPBE": -0.16, "ωB97M-V": 3.9}, "agreement": "The 4 methods with dispersion agree on the sign, and span 1.13 eV, or 31% of r²SCAN+rVV10's value. RPBE, without dispersion, has the opposite sign to r²SCAN+rVV10."}, {"quantity": "energy for the atom to leave as its plain halide", "definition": "[the starting surface] → [the surface without its Hf atom and 4 F] + HfF₄", "eV": {"r²SCAN+rVV10": 4.53, "HSE06-D3(BJ)": 4.27, "rev-vdW-DF2": 3.63, "RPBE": 1.97, "ωB97M-V": 4.66}, "agreement": "The 4 methods with dispersion agree on the sign, and span 1.03 eV, or 23% of r²SCAN+rVV10's value. RPBE, without dispersion, has the same sign as r²SCAN+rVV10."}, {"quantity": "energy of the whole removal from this site", "definition": "[the starting surface] + 4 C₂H₆ → [the surface without its Hf atom and 4 F] + Hf(C₂H₅)₄ + 4 HF", "eV": {"r²SCAN+rVV10": 14.68, "HSE06-D3(BJ)": 13.95, "rev-vdW-DF2": 13.53, "RPBE": 12.11, "ωB97M-V": 14.61}, "agreement": "The 4 methods with dispersion agree on the sign, and span 1.15 eV, or 8% of r²SCAN+rVV10's value. RPBE, without dispersion, has the same sign as r²SCAN+rVV10."}, {"quantity": "energy to take up the last ligand from another reagent", "definition": "[the surface with 3 C₂H₅ on its Hf atom and 3 F fewer] + Zn(C₂H₅)₂ → [the surface with 4 C₂H₅ on its Hf atom and 4 F fewer] + ZnF(C₂H₅)", "eV": {"r²SCAN+rVV10": 1.74, "HSE06-D3(BJ)": 1.62, "rev-vdW-DF2": 1.67, "RPBE": 2.07, "ωB97M-V": 1.7}, "agreement": "The 4 methods with dispersion agree on the sign, and span 0.12 eV, or 7% of r²SCAN+rVV10's value. RPBE, without dispersion, has the same sign as r²SCAN+rVV10."}, {"quantity": "energy of the whole removal from this site by that reagent", "definition": "[the starting surface] + 4 Zn(C₂H₅)₂ → [the surface without its Hf atom and 4 F] + Hf(C₂H₅)₄ + 4 ZnF(C₂H₅)", "eV": {"r²SCAN+rVV10": 9.4, "HSE06-D3(BJ)": 9.08, "rev-vdW-DF2": 8.46, "RPBE": 6.98, "ωB97M-V": 9.56}, "agreement": "The 4 methods with dispersion agree on the sign, and span 1.10 eV, or 12% of r²SCAN+rVV10's value. RPBE, without dispersion, has the same sign as r²SCAN+rVV10."}], "notes": ["In the search for the surface with 3 C₂H₅ on its Hf atom and 3 F fewer, the learned potential met a form 0.71 eV below the given one, in which a ligand broke up or bonded to another atom than a metal's, and which DFT didn't calculate. That potential is unreliable where electrons pass to such a metal: it put a hydride on ZrF₄ 2.2 eV lower with its H moved to an F, which in r²SCAN+rVV10 is 2.7 eV higher.", "With 3 C₂H₅, a ligand is mainly bonded to a neighbouring Hf atom.", "In the search for the surface with 4 C₂H₅ on its Hf atom and 4 F fewer, the learned potential met a form 0.34 eV below the given one, in which a ligand was no longer bonded to the reacting atom, and which DFT didn't calculate. That form was passed over, so the state may be metastable.", "With 4 C₂H₅, a ligand is mainly bonded to a neighbouring Hf atom.", "Around the vacancy, 1 of the surface's own O has changed site. That state's energy includes this, on which the methods can differ much."], "states": {"about": "All of these are r²SCAN+rVV10's, unless a key names another method. An atom's number is its place in the cell, and a bonded neighbour is any atom within about 1.3 times the sum of the covalent radii. A slab's gap and edges are those of the whole thin slab at its k-points, surface states and underside included, so they aren't the material's own. Where a molecule has no bound empty level, its LUMO is a state of its box. The dipole is the whole cell's, and is positive where its positive end is on top. Numbers differ from state to state. Positions are those of the reacting atom, its ligands and their bonded neighbours, or of the atoms around a vacancy, with the vacuum along +z.", "each": [{"state": "the starting surface", "formula": "Hf₂₈H₆O₅₅F₈", "other_starts_relaxed_by_dft_lie_higher_by_eV": [0.21], "bonded_neighbours_Å": {"Hf55": "F97 1.88, F72 2.07, F94 2.12, F96 2.16, F95 2.20, O81 1.94"}, "bonds_that_tie_it_to_the_surface_Å": {"Hf55": [1.94, 2.07, 2.12, 2.16, 2.2]}, "bader_charges_e": {"Hf55": 2.83}, "gap_eV": {"r²SCAN+rVV10": 4.42, "HSE06-D3(BJ)": 5.53}, "band_edges_from_the_vacuum_eV": {"r²SCAN+rVV10": {"highest_filled": -7.47, "lowest_empty": -3.05}, "HSE06-D3(BJ)": {"highest_filled": -8.19, "lowest_empty": -2.66}}, "dipole_e_Å": -0.63, "positions_Å": "Hf55 4.42 5.08 17.03; F72 5.22 3.18 17.17; O81 6.02 6.02 16.47; F94 3.00 6.65 17.15; F95 2.74 3.65 16.98; F96 3.51 5.46 15.11; F97 4.49 5.29 18.90"}, {"state": "the surface with 3 C₂H₅ on its Hf atom and 3 F fewer", "formula": "Hf₂₈C₆H₂₁O₅₅F₅", "other_starts_relaxed_by_dft_lie_higher_by_eV": [0.14, 0.23, 0.23, 0.29], "bonded_neighbours_Å": {"Hf55": "O80 1.93, O51 2.37, F94 2.17, F93 2.25, C95 2.27, C102 2.42"}, "bonds_that_tie_it_to_the_surface_Å": {"Hf55": [1.93, 2.17, 2.25, 2.37]}, "ligands'_bonds_to_metal_atoms_Å": ["C₂H₅: C95–Hf55 2.27", "C₂H₅: C102–Hf55 2.42, C102–Hf73 2.35", "C₂H₅: C109–Hf55 2.97, C109–Hf78 2.28, C110–Hf78 2.72"], "rise_from_its_starting_place_Å": -0.32, "bader_charges_e": {"Hf55": 2.54, "C95": -0.4, "C102": -0.63, "C109": -0.51, "sum over the ligands": -1.63}, "gap_eV": {"r²SCAN+rVV10": 3.51, "HSE06-D3(BJ)": 4.48}, "dipole_e_Å": -0.08}, {"state": "the surface with 4 C₂H₅ on its Hf atom and 4 F fewer", "formula": "Hf₂₈C₈H₂₆O₅₅F₄", "other_starts_relaxed_by_dft_lie_higher_by_eV": [0.52, 0.52, 0.59, 0.62], "bonded_neighbours_Å": {"Hf55": "O80 1.94, O51 2.36, F93 2.16, C115 2.32, C108 2.47, C94 2.65"}, "bonds_that_tie_it_to_the_surface_Å": {"Hf55": [1.94, 2.16, 2.36]}, "ligands'_bonds_to_metal_atoms_Å": ["C₂H₅: C94–Hf55 2.65, C94–Hf83 2.28", "C₂H₅: C101–Hf55 2.92, C101–Hf78 2.30", "C₂H₅: C108–Hf55 2.47, C108–Hf73 2.33, C109–Hf73 2.70", "C₂H₅: C115–Hf55 2.32"], "rise_from_its_starting_place_Å": -0.27, "bader_charges_e": {"Hf55": 2.49, "C94": -0.57, "C101": -0.5, "C108": -0.62, "C115": -0.4, "sum over the ligands": -2.24}, "gap_eV": {"r²SCAN+rVV10": 3.69, "HSE06-D3(BJ)": 4.65}, "band_edges_from_the_vacuum_eV": {"r²SCAN+rVV10": {"highest_filled": -5.68, "lowest_empty": -1.99}, "HSE06-D3(BJ)": {"highest_filled": -6.25, "lowest_empty": -1.6}}, "dipole_e_Å": 0.1, "positions_Å": "O51 3.87 3.09 15.21; Hf55 4.43 4.78 16.76; Hf73 4.84 1.45 16.03; Hf78 1.80 3.16 15.23; O80 6.03 5.83 16.42; Hf83 1.92 6.94 15.44; F93 3.51 5.56 14.97; C94 3.07 6.97 17.40; C95 1.78 6.97 18.24; H96 3.21 7.99 16.95; H97 3.93 6.98 18.07; H98 0.85 6.90 17.64; H99 1.66 7.88 18.83; H100 1.76 6.10 18.89; C101 2.14 3.13 17.51; C102 0.62 2.96 17.70; H103 2.63 2.19 17.79; H104 2.50 3.87 18.24; H105 0.07 2.65 16.79; H106 0.37 2.17 18.41; H107 0.16 3.89 18.01; C108 5.68 2.86 17.68; C109 5.24 1.76 18.68; H110 6.58 2.50 17.16; H111 6.10 3.67 18.27; H112 4.74 0.87 18.24; H113 6.09 1.34 19.21; H114 4.51 2.14 19.39; C115 4.42 5.03 19.07; C116 5.64 5.83 19.58; H117 4.43 4.06 19.56; H118 3.52 5.51 19.45; H119 6.59 5.37 19.29; H120 5.64 5.92 20.67; H121 5.66 6.85 19.17"}, {"state": "C₂H₆", "formula": "C₂H₆", "bonded_neighbours_Å": {"H1": "C2 1.09"}, "bader_charges_e": {"H1": -0.02, "C2": 0.06}}, {"state": "HF", "formula": "HF", "bonded_neighbours_Å": {"H1": "F2 0.92"}, "bader_charges_e": {"H1": 0.72, "F2": -0.72}}, {"state": "the surface without its Hf atom and 4 F", "formula": "Hf₂₇H₆O₅₅F₄", "other_starts_relaxed_by_dft_lie_higher_by_eV": [0.21, 0.35, 0.42], "bonded_neighbours_Å": {"F92": "Hf82 1.91", "Hf82": "F92 1.91, O81 1.96, O67 1.99, O76 2.11, O54 2.18", "Hf77": "O23 2.00, O51 2.01, O73 2.07, O76 2.15, O53 2.24, O64 2.26", "Hf72": "O23 1.98, O57 1.99, O51 2.07, O65 2.08, F80 2.23, F75 2.34", "Hf70": "F69 1.89, O55 2.01, O78 2.05, O60 2.07, O66 2.11", "Hf24": "O44 2.00, O64 2.01, O25 2.02, O51 2.08, O10 2.11, O79 2.23", "O79": "Hf48 1.99, Hf38 2.20, Hf24 2.23", "Hf38": "O34 1.99, O29 2.05, O10 2.09, O55 2.13, O79 2.20, O83 2.29, O44 2.34"}, "gap_eV": {"r²SCAN+rVV10": 4.35, "HSE06-D3(BJ)": 5.45}, "dipole_e_Å": -0.44, "positions_Å": "Hf24 4.00 3.95 12.77; Hf38 6.21 5.76 11.69; Hf70 7.59 6.55 15.21; Hf72 4.60 1.57 15.97; Hf77 2.01 3.12 15.26; O79 4.14 6.14 12.36; Hf82 1.89 7.03 15.51; F92 3.17 6.84 16.91"}, {"state": "Hf(C₂H₅)₄", "formula": "HfC₈H₂₀", "bonded_neighbours_Å": {"Hf1": "C2 2.20, C16 2.20, C9 2.20, C23 2.20"}, "bader_charges_e": {"Hf1": 2.21, "C2": -0.47, "C9": -0.46, "C16": -0.47, "C23": -0.46}, "homo_lumo_gap_eV": {"r²SCAN+rVV10": 4.54, "HSE06-D3(BJ)": 5.45}, "positions_Å": "Hf1 8.77 9.56 8.52; C2 7.41 8.46 7.19; C3 7.08 7.02 7.62; H4 6.49 9.05 7.12; H5 7.85 8.46 6.18; H6 6.63 6.99 8.62; H7 6.38 6.53 6.95; H8 7.97 6.39 7.67; C9 9.99 8.08 9.60; C10 10.92 7.49 8.52; H11 9.34 7.30 10.01; H12 10.58 8.47 10.44; H13 11.67 8.21 8.19; H14 10.37 7.18 7.63; H15 11.46 6.60 8.87; C16 7.58 10.82 9.86; C17 7.37 12.27 9.39; H18 8.05 10.80 10.85; H19 6.60 10.33 9.99; H20 6.89 12.31 8.40; H21 8.32 12.80 9.30; H22 6.74 12.85 10.07; C23 10.14 10.88 7.40; C24 11.13 11.39 8.46; H25 9.58 11.72 6.98; H26 10.67 10.40 6.57; H27 10.62 11.81 9.34; H28 11.79 12.18 8.09; H29 11.78 10.59 8.83"}, {"state": "HfF₄", "formula": "HfF₄", "bonded_neighbours_Å": {"Hf1": "F5 1.89, F2 1.89, F4 1.89, F3 1.89"}, "bader_charges_e": {"Hf1": 2.78, "F5": -0.69}}, {"state": "Zn(C₂H₅)₂", "formula": "ZnC₄H₁₀", "bonded_neighbours_Å": {"Zn1": "C2 1.93, C9 1.93"}, "bader_charges_e": {"Zn1": 0.78, "C9": -0.31}}, {"state": "ZnF(C₂H₅)", "formula": "ZnC₂H₅F", "bonded_neighbours_Å": {"Zn1": "F2 1.74, C3 1.90"}, "bader_charges_e": {"Zn1": 0.99, "F2": -0.72, "C3": -0.27}}]}, "run_times": ["r²SCAN+rVV10 relaxation in our DFT code, with the learned potential PET-MAD choosing the steps, 22 runs (92 to 121 atoms): 44 to 297 s each on 16 vCPUs (AMD EPYC, AMD EPYC 9755, Intel Xeon, Intel Xeon Platinum 8488C).", "r²SCAN+rVV10 single point in our DFT code, with a search for lower electronic states, 22 runs (92 to 121 atoms): 86 to 521 s each on 16 vCPUs (AMD EPYC, AMD EPYC 9755, Intel Xeon).", "search for low forms with the learned potential PET-MAD and D3(BJ), 10 runs (92 to 121 atoms): 851 to 4,056 s each on 16 vCPUs (AMD EPYC, Intel Xeon).", "search for low forms with the learned potential PET-MAD and D3(BJ), 2 runs (92 to 97 atoms): 1,340 to 1,864 s each on 32 vCPUs (AMD EPYC, Intel Xeon).", "rev-vdW-DF2 single point in our DFT code, with a search for lower electronic states, 5 runs (92 to 121 atoms): 72 to 165 s each on 16 vCPUs (AMD EPYC, AMD EPYC 9755, Intel Xeon 6975P-C).", "RPBE single point in our DFT code, with a search for lower electronic states, 5 runs (92 to 121 atoms): 41 to 106 s each on 16 vCPUs (AMD EPYC, AMD EPYC 9755, Intel Xeon 6975P-C).", "HSE06-D3(BJ) single point in our DFT code, with a search for lower electronic states, 3 runs (97 to 121 atoms): 20 to 30 s each on one H100.", "ωB97M-V single point in our DFT code, with a search for lower electronic states, 3 runs (97 to 121 atoms): 52 to 78 s each on one H100.", "search for a molecule's low forms with the learned potential OrbMol-v2, 6 runs (2 to 29 atoms): 11 to 86 s each on 8 vCPUs (AMD EPYC, Intel Xeon).", "r²SCAN+rVV10 relaxation of a molecule in our DFT code, with the learned potential OrbMol-v2 choosing the steps, 6 runs (2 to 29 atoms): 12 to 72 s each on 16 vCPUs (AMD EPYC).", "r²SCAN+rVV10 single point of a molecule in our DFT code, with a search for lower electronic states, 5 runs (2 to 15 atoms): 32 to 57 s each on 8 vCPUs (AMD EPYC).", "rev-vdW-DF2 single point of a molecule in our DFT code, with a search for lower electronic states, 5 runs (2 to 15 atoms): 18 to 36 s each on 8 vCPUs (AMD EPYC).", "RPBE single point of a molecule in our DFT code, with a search for lower electronic states, 5 runs (2 to 15 atoms): 9 to 18 s each on 8 vCPUs (AMD EPYC).", "HSE06-D3(BJ) single point of a molecule in our DFT code, with a search for lower electronic states, 2 runs (2 to 8 atoms): 19 to 24 s each on 8 vCPUs (AMD EPYC).", "ωB97M-V single point of a molecule in our DFT code, with a search for lower electronic states, 2 runs (2 to 8 atoms): 65 to 66 s each on 8 vCPUs (AMD EPYC).", "HSE06-D3(BJ) single point in our DFT code, with a search for lower electronic states (92 atoms): 20 s on one H200.", "ωB97M-V single point in our DFT code, with a search for lower electronic states (92 atoms): 46 s on one H200.", "r²SCAN+rVV10 single point of a molecule in our DFT code, with a search for lower electronic states (29 atoms): 72 s on 16 vCPUs (AMD EPYC).", "rev-vdW-DF2 single point of a molecule in our DFT code, with a search for lower electronic states (29 atoms): 36 s on 16 vCPUs (AMD EPYC).", "RPBE single point of a molecule in our DFT code, with a search for lower electronic states (29 atoms): 25 s on 16 vCPUs (AMD EPYC).", "HSE06-D3(BJ) single point of a molecule in our DFT code, with a search for lower electronic states, 4 runs (5 to 29 atoms): 9 to 13 s each on one H200.", "ωB97M-V single point of a molecule in our DFT code, with a search for lower electronic states, 3 runs (9 to 29 atoms): 15 to 26 s each on one H200.", "ωB97M-V single point of a molecule in our DFT code, with a search for lower electronic states (5 atoms): 17 s on one H100.", "HSE06-D3(BJ) single point in our DFT code, with a search for lower electronic states (92 atoms): 822 s on 16 vCPUs (AMD EPYC 9755).", "ωB97M-V single point in our DFT code, with a search for lower electronic states (92 atoms): 2,588 s on 16 vCPUs (AMD EPYC)."]}